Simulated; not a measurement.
{"formula": "BiMn2SnO6", "space_group": "P1", "property": "magnetic ordering temperature, exchange couplings and magnons", "method": {"name": "r²SCAN+U (U = 1.7 eV on Mn) fit to collinear orders' energies, with a classical Monte Carlo", "program": "The DFT code and UppASD 6.0.2", "known_error": "On oxides and fluorides with a U it was mostly too low, and came within a quarter of the measured ordering temperature for 7 of 9 in our first test but only 1 of 11 in a second, where it gave 0.1 to 2 times the measured one, and it was far too high for a ferromagnetic iodide."}, "notes": ["The couplings are from the energies of collinear orders, with the relaxed crystal held. 27 runs were made, in cells of up to 20 atoms. The k-meshes have 36 to 80 points.", "The magnons are from linear spin-wave theory without anisotropy.", "The Curie–Weiss temperature is much rougher than an ordering temperature, and can have the wrong sign where couplings compete.", "A coupling's neighbours are the number of such pairs that an atom of its first site has, on average.", "With a U the couplings and magnons may still be too strong. Classical spins order too low, which can hide that in the temperature.", "An element's sites are numbered as they come in the structure.", "The values leave out spin–orbit coupling.", "The remaining notes are on the crystal's structure and ground state.", "In our tests on oxides, the gap in r²SCAN with a U missed measured ones by 0.5 eV on average, and was about as often too wide as too narrow.", "r²SCAN+U can choose the wrong magnetic order, or give one to a crystal that really has none."], "caution": "Some of these results are doubtful; see the notes after them.", "values": {"neel_temperature_K": 77, "mean_field_temperature_K": 117, "curie_weiss_temperature_K": 15, "model_keeps_the_order": true, "magnon_bandwidth_meV": 22, "fastest_magnon_speed_km_per_s": 3.6, "slowest_magnon_speed_km_per_s": 2.0, "mean_spins_with_what_they_induce_μB": {"Mn1": 4.0, "Mn2": 5.0}, "chief_couplings": [{"pair": "Mn1–Mn2", "distance_Å": 3.73, "neighbours": 1, "spins": "parallel", "J_meV": 3.0}, {"pair": "Mn1–Mn2", "distance_Å": 3.8, "neighbours": 1, "spins": "parallel", "J_meV": 2.7}, {"pair": "Mn1–Mn2", "distance_Å": 3.98, "neighbours": 1, "spins": "opposed", "J_meV": -6.2}, {"pair": "Mn1–Mn2", "distance_Å": 4.11, "neighbours": 1, "spins": "parallel", "J_meV": 3.8}, {"pair": "Mn1–Mn2", "distance_Å": 4.15, "neighbours": 1, "spins": "parallel", "J_meV": 8.4}, {"pair": "Mn1–Mn2", "distance_Å": 4.22, "neighbours": 1, "spins": "opposed", "J_meV": -8.3}, {"pair": "Mn2–Mn2", "distance_Å": 5.32, "neighbours": 2, "spins": "parallel", "J_meV": -0.7}, {"pair": "Mn1–Mn1", "distance_Å": 5.54, "neighbours": 2, "spins": "opposed", "J_meV": 0.9}, {"pair": "Mn1–Mn1", "distance_Å": 5.79, "neighbours": 2, "spins": "opposed", "J_meV": 0.6}]}, "structure": {"cell": {"a": 5.32, "b": 5.429, "c": 5.789, "alpha": 62.41, "beta": 64.75, "gamma": 62.03}, "sites": [["Bi", "1a", 0, 0, 0], ["Mn", "1a", 0.2244, 0.1945, 0.365], ["Mn", "1a", 0.7335, 0.7233, 0.8119], ["Sn", "1a", 0.5241, 0.5103, 0.4439], ["O", "1a", 0.1409, 0.8136, 0.6074], ["O", "1a", 0.3429, 0.5351, 0.1721], ["O", "1a", 0.4327, 0.1198, 0.6206], ["O", "1a", 0.5811, 0.9032, 0.148], ["O", "1a", 0.7955, 0.4144, 0.6586], ["O", "1a", 0.9309, 0.3362, 0.1726]], "relaxed_in": "r²SCAN+U (U = 1.7 eV on Mn)", "starting_structure": "a calculated one from the Alexandria database"}, "ground_state": {"method": "r²SCAN+U", "program": "dft", "energy_above_hull_meV_per_atom": 84, "magnetic_order": "antiferromagnetic"}, "notes_on_the_results": {"notes": ["They are fitted to E = −Σ J e·e over pairs of unit vectors, so a positive J favours parallel spins. There are 16 couplings, out to 5.8 Å, which take in those of longer bonds. Of the couplings, 7 are too small to tell from none, and taken as none. The fit misses the energies by 0.36 meV per spin, where those energies span 32 meV per spin. With only 7 of the couplings it misses by 0.66, so the others may be standing in for something else, and the results are rough.", "All of one atom's couplings add up to: Mn1 +29.4, Mn2 +31.2 meV. In such a sum each counts as positive where it favours this order. In the model, parallel spins lie 13 meV per spin above this order, with the structure held.", "In the model this order is stable against every small turn, so no spiral, canting or other order lies lower.", "With the same couplings, quantum spins that all had one S would have mean-field and Curie–Weiss temperatures (S + 1)/S times as large as these classical ones. But the model's moments differ in size, and if the real spins do too, no such factor holds."]}, "run_times": {"this_property": ["r²SCAN+U single point, 25 runs (20 atoms, spin-polarised): from 10 s (36 k-points) to 55 s (40 k-points) on 16 vCPUs, summing to 7.1 min.", "r²SCAN+U single point, 2 runs (10 atoms, 80 k-points, spin-polarised): 21 to 25 s each on 4 vCPUs (AMD EPYC).", "UppASD, classical Heisenberg Monte Carlo temperature scan with the model's ground state and spin waves (4 spins and 18 couplings per cell, supercells of some thousands of spins): 25 s on 16 vCPUs (AMD EPYC).", "Together these used 2.1 vCPU-hours."]}}